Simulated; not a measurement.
{"formula": "Sn2P3O10", "space_group": "P2_1/m", "property": "lattice thermal conductivity", "of": {"temperature_K": 300}, "method": {"name": "harmonic phonons by finite displacements in r²SCAN", "program": "Our DFT code for the forces and phonopy 4.13 for the interpolation, with our own scripts for the force constants and sums", "known_error": "In our tests of r²SCAN, 11 of 136 crystals with a measured structure had an imaginary mode, and in 7 crystals whose lowest mode was at 20i to 73i cm⁻¹, VASP's lay within 9 cm⁻¹ of it."}, "notes": ["The electrons are smeared by 0.15 eV, which weakens any anomaly that comes from the Fermi surface.", "In a metal an imaginary mode can depend on the functional: in our test on a compound without moments, one of about 70i cm⁻¹ in r²SCAN was a real 75 in PBEsol.", "The k-points can move a metal's low modes far: in our tests a denser mesh raised one by half in one metal, and made a large imaginary one real in another.", "The values leave out spin–orbit coupling."], "caution": "Some of these results are doubtful; see the notes after them.", "values": {"conductivity_W_per_m_K": null}, "structure": {"cell": {"a": 5.062, "b": 9.355, "c": 9.284, "beta": 102.98}, "sites": [["Sn", "4f", 0.0477, 0.0401, 0.3451], ["P", "2e", 0.2522, 0.25, 0.8571], ["P", "2e", 0.4509, 0.25, 0.187], ["P", "2e", 0.5017, 0.25, 0.5941], ["O", "2e", 0.2176, 0.25, 0.491], ["O", "2e", 0.4498, 0.25, 0.0147], ["O", "2e", 0.4752, 0.25, 0.7629], ["O", "2e", 0.7552, 0.25, 0.2592], ["O", "4f", 0.0923, 0.1133, 0.8339], ["O", "4f", 0.3085, 0.1139, 0.217], ["O", "4f", 0.3545, 0.6139, 0.4267]], "relaxed_in": "r²SCAN", "starting_structure": "a calculated one from the Materials Project"}, "ground_state": {"method": "r²SCAN", "program": "our DFT code", "energy_above_hull_meV_per_atom": 103, "magnetic_order": "none"}, "notes_on_the_results": {"notes": ["No conductivity was calculated, since the Boltzmann equation needs every phonon to be real.", "The imaginary modes weren't calculated again with more k-points, although too few can make one where the bands are steep.", "There are imaginary modes at 8 of the 8 wavevectors that were calculated. The lowest calculated mode is 272i cm⁻¹ at Γ. It has 89% of its kinetic energy on O. O moves furthest. So the crystal, as calculated, would distort at 0 K.", "The remaining notes are on the crystal's structure and ground state.", "Learned potentials relaxed some other structures of this formula and put them higher, and DFT didn't calculate them, so one may still be lower.", "The ground state's Fermi level lies about 0.6 eV above a gap of about 0.4 eV, with 2 electrons between them for every 30 atoms, and about 0.4 eV below a gap of about 2.6 eV, with 2 holes between them for every 30 atoms."]}, "run_times": {"this_property": ["Our DFT code, r²SCAN single point, 223 runs: from 16 s (30 atoms, 96 k-points) to 2.8 min (60 atoms, 48 k-points) on 16 vCPUs, summing to 4.4 h.", "phonopy, phonon spectrum and thermal properties from given force constants (30 atoms): 3 s on 4 vCPUs (AMD EPYC).", "phonopy, phonon density of states from given force constants (30 atoms): 2 s on 4 vCPUs (AMD EPYC).", "Together these used 71 vCPU-hours."]}}